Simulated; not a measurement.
{"fragment": "SiH4", "formula": "SiH4", "covered_by": "O*, 12 in the cell, or 10.7 a nm²", "face": "Mo(110)", "about": "Part of a network of reactions for the thermal atomic layer deposition of Mo on itself. The slab was cut from the crystal at rev-vdW-DF2's lattice (a = 3.149 Å), and is 6.7 Å thick, with its lowest 50% of atoms held. In rev-vdW-DF2's tests of this slab with Cl, CO and an adatom, a finer k-mesh than the energies' moved an energy of adsorption by up to 0.03 eV (1.5%), a wider cell (where the site was the same) by 0.02 eV (0.8%), and more held layers by 0.02 eV (0.9%), where the percentages are of those energies' mean size. ", "method": "Plane-wave PAW DFT in our DFT code. rev-vdW-DF2 made the structures and vibrations, from starts that learned potentials proposed, and r²SCAN+rVV10, optB88-vdW and RPBE are single points on those structures. optB88-vdW is close kin to rev-vdW-DF2, so their agreement shows little. RPBE has no dispersion, so it binds large fragments too weakly, to the slab and to each other. A star marks what is adsorbed. Energies are electronic, with no zero-point energy unless they say so. PET-MAD ran with D3 dispersion. The slab is Mo64, with its lowest 32 atoms held, in a cell of 1.12 nm² by 25 Å, with a dipole correction. Its k-mesh is 2×2 shifted for structures and 3×3 for energies, which are extrapolated from a Gaussian smearing of 0.2 eV. Each energy had a search for lower electronic states. rev-vdW-DF2's also tested for a magnet, and the other methods have spin only where it found one. In a bond or a structure the slab's atoms are marked (s) and the layer's (l), and z is from the slab's highest atom under the layer alone. Atoms count as bonded within 1.22 times the sum of their covalent radii plus 0.1 Å, and hollows of different stacking aren't told apart. Wavenumbers are with the slab held still, so by the reduced mass the stretch of a bond to one of its atoms is too low, by up to about half where that atom is much the lighter. The layer is held still too, so the stretch of a heavy atom's bond to one of its light atoms can be several times too low. The layer's copies are spectators, and whatever the equation names is added to them. Every structure has that same count, which stay whole on the slab but are arranged anew, and its energy is taken against the layer alone, as its own search arranged it, which needn't be the lowest way. What is added can squeeze the spectators into the rest of a small cell, which can cost more than on a wide face at this coverage. Only a metal atom that is added, bare or in a complex, may bond to spectators, and not if one of its ligands is their like. Any other bond to one counts as another species, and so as another step. Whether such a layer would form, or last at a process's temperature, isn't tested here.", "the_layer_alone_in_rev-vdW-DF2": {"copies_by_their_bonds": {"O to 3 Mo": 11, "O to 4 Mo": 1}}, "known_errors": ["Against 9 binding energies of H, O and small molecules on Ru, Rh and Ir, derived from measurements, the mean absolute error was 0.33 eV (29% of the mean size) in rev-vdW-DF2, 0.49 (43%) in r²SCAN+rVV10, 0.33 (29%) in optB88-vdW and 0.29 (25%) in RPBE. In rev-vdW-DF2, all of them were too strong. RPBE's error is mostly that of NH₃ and two alkanes, which it binds too weakly or not at all. In rev-vdW-DF2, 7 differences between them of over 0.2 eV (0.61 on average) were 25% off, and 100% had the right sign. So rev-vdW-DF2 missed our pass mark (0.2 eV and 25%, with differences under 50% off and 85% right in sign). Trends between faces are barely tested. No measured case had a halogen, a precursor or a large ligand, or was on Mo or a compound.", "That check is of clean faces. Among spectators only two values were checked, water's binding among O on Ru and CO's barrier to burning among O on Rh (with 0.44 of a layer, against the measured 0.5), and the mean absolute error was 0.18 eV (20% of the mean size) in rev-vdW-DF2, 0.33 (37%) in r²SCAN+rVV10, 0.18 (21%) in optB88-vdW and 0.27 (30%) in RPBE. These are too few for a pass.", "A lower arrangement may exist. A fragment that is no step's reactant has seldom had such a start.", "Of 161 random states and tops on covered faces, a search twice as long from another seed found one lower by over 0.1 eV for 29 (18%), by 1.12 eV at most, and only a higher one for 25. It found one for 1 of the 2 that had none.", "In 14 random cases with no spin in the narrower cells, VASP's r²SCAN+rVV10 gave the saddles' heights over their two ends within 0.008 eV of this program's on average (1.0% of their mean size), and 0.04 eV at worst."], "search": "The learned potential PET-MAD relaxed 56 starts, and then 32 changes to the lowest. The starts brought the free molecule down onto the layer or into a hole in it, or took its poses from the clean face, so a lower form may lie behind a barrier. Some were set aside, as it broke up (28 starts). Another learned potential relaxed the lowest again. DFT relaxed 6 of the proposed structures.", "reaction": "SiH4(g) → SiH4*", "its_energy_eV": {"covered": {"rev-vdW-DF2": -0.69, "r²SCAN+rVV10": -0.79, "optB88-vdW": -0.68, "RPBE": -0.1, "range": "0.69 eV, 122% of their mean size (0.11 eV without RPBE)", "signs": "agree"}, "clean": {"rev-vdW-DF2": -2.45, "r²SCAN+rVV10": -2.78, "optB88-vdW": -2.26, "RPBE": -1.83}}, "rise_from_the_clean_face_eV": {"rev-vdW-DF2": 1.76, "r²SCAN+rVV10": 1.99, "optB88-vdW": 1.58, "RPBE": 1.72, "range": "0.41 eV, 23% of their mean size (0.41 eV without RPBE)", "signs": "agree"}, "entrance": "PET-MAD pressed the molecule through the layer onto the slab and lifted it off in several ways, and DFT relaxed only the highest point of the lowest one or two, with the height of its centre held and springs that keep its bonds from stretching far, which can raise it. A point whose layer then moved by over 0.8 Å is passed over, so the easiest way in may be lower. It lay 3.1 Å from the slab, and at -0.24 eV against the free molecule in rev-vdW-DF2. So no clear barrier over the gas was seen, but the potential may hide one further in. The layer moved by up to 0.3 Å in that relaxation, so a point further in may lie higher.", "in_rev-vdW-DF2": {"bonded": "Si to 1 Mo; H to 1 Mo", "bonded_on_the_clean_face": "Si to 3 Mo; H to 1 Mo (×3)", "bonds_to_the_slab_Å": {"Si1–Mo(s)": [2.99], "H4–Mo(s)": [1.89]}, "own_bonds_Å": {"Si1–H2": 1.49, "Si1–H3": 1.49, "Si1–H4": 1.59, "Si1–H5": 1.49}, "bader_charge_e": 0.02, "bader_charges_e": {"Si1": 2.54, "H2": -0.64, "H3": -0.63, "H4": -0.64, "H5": -0.61}, "work_function_eV": {"the_layer_alone": 5.94, "with_it": 5.61}, "wavenumbers_cm-1": "62 79 106 176 318 474 674 820 878 913 1139 1690 2166 2181 2199", "to_the_nearest_spectators_Å": ["H2–O(l) 2.86", "H3–O(l) 2.89", "H4–O(l) 3.20"], "structure_Å": "Si1 0.00 0.00 2.72; H2 0.03 1.49 2.68; H3 1.35 -0.60 2.85; H4 -0.87 -0.71 1.60; H5 -0.89 -0.47 3.82; Mo(s) -0.37 -0.47 -0.20; O(l) -0.75 3.72 1.08; O(l) 3.55 -1.24 1.08; O(l) -0.96 -3.87 1.07"}, "notes": ["SiH4* is bound differently on the clean face (Si to 3 Mo; H to 1 Mo (×3)), so the two faces' values are of unlike states."], "doubts": ["Some of these results are doubtful; see the notes after them."], "notes_on_the_results": {"doubts": ["In rev-vdW-DF2 2 of 6 starts of SiH4* didn't stay as they were. The lowest of those became SiH3* + H*, 0.08 eV below the given state, which may be short-lived.", "On PET-MAD 28 of 56 starts of SiH4* broke up, so it may split where it reaches the slab, as most of those starts put it in a ready hole in the layer. Its state is only the lowest that stayed whole.", "In rev-vdW-DF2 1 of 2 starts of SiH4* on the clean face didn't stay as they were. The lowest of those became SiH3* + H*, 0.32 eV below the given state, which may be short-lived.", "On PET-MAD 29 of 32 starts of SiH4* on the clean face broke up, so it may split as it lands. Its state is only the lowest that stayed whole."]}, "run_times": ["a search for a fragment's layers with the learned potential PET-MAD (89 atoms): 1,288 s on 16 vCPUs (AMD EPYC).", "anneals by molecular dynamics, and relaxations with a learned potential, and not DFT (76 atoms): 125 s on one shared H100.", "relaxations with a learned potential, and not DFT, 2 runs (76 to 81 atoms): 1 to 2 s each on one shared H100.", "rev-vdW-DF2 relaxation of a slab in our DFT code, 11 runs (76 to 81 atoms): 40 to 392 s each on 16 vCPUs (AMD EPYC, Intel Xeon).", "rev-vdW-DF2 single point on a slab in our DFT code, with a search for lower electronic states, 5 runs (76 to 81 atoms): 20 to 500 s each on 16 vCPUs (AMD EPYC).", "a search for a fragment's poses with the learned potential PET-MAD (69 atoms): 153 s on 16 vCPUs (AMD EPYC).", "a search for a fragment's poses among spectators with the learned potential PET-MAD, 2 runs (81 atoms): 327 to 418 s each on 16 vCPUs (AMD EPYC).", "r²SCAN+rVV10 single point on a slab in our DFT code, with a search for lower electronic states, 3 runs (76 to 81 atoms): 150 to 340 s each on 16 vCPUs (AMD EPYC).", "optB88-vdW single point on a slab in our DFT code, with a search for lower electronic states, 3 runs (76 to 81 atoms): 68 to 88 s each on 16 vCPUs (AMD EPYC).", "RPBE single point on a slab in our DFT code, with a search for lower electronic states, 3 runs (76 to 81 atoms): 35 to 59 s each on 16 vCPUs (AMD EPYC).", "rev-vdW-DF2 force constants of an adsorbate by finite differences in our DFT code (81 atoms): 689 s on 16 vCPUs (AMD EPYC).", "rev-vdW-DF2 relaxation with a molecule's height held in our DFT code, with the learned potential PET-MAD choosing the steps, 2 runs (81 atoms): 108 to 137 s each on 16 vCPUs (AMD EPYC)."]}